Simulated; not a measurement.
{"series": "The hops that limit the travel of guests with a vacancy of Sn in rutile SnO2, at the charge -4", "what_changes": "the guest", "about": "These values are gathered from the members' own records, and the series may have further members that aren't given here. A pair of members is compared in the methods that have both. The methods disagree on it if two put it in opposite orders, each by more than any stated margin, and it's otherwise too close to tell if one is within that margin. Signs are counted likewise. A percentage is null where the mean size is within the margin. Agreement between methods doesn't show that they're right.", "quantities": [{"quantity": "the migration volume, in Å³", "methods_and_checks": ["Plane-wave PAW DFT, from supercells' stresses, with each method on its own lattice. This kind missed its check against measurements. The main methods missed five measured migration volumes, all small, by 93% of their mean size on average. Only one was in a host with a gap, germanium, where r²SCAN has the right sign but over twice the size. No saddle's anisotropy was checked. A migration volume can depend on the supercell's size, mostly in oxides and Ge. In r²SCAN a larger supercell changed 13 of 77 migration volumes by over 10% and 0.5 Å³, with a median of 19% among those. Ten of them were among the 32 in oxides, and two among the five in Ge."], "members": [{"member": "Ge on a site of Sn paired with a vacancy of Sn", "note": "The atom that moves most is Ge."}, {"member": "Hf on a site of Sn paired with a vacancy of Sn", "note": "The atom that moves most is Sn.", "PBEsol": 0.0}, {"member": "Si on a site of Sn paired with a vacancy of Sn", "note": "The atom that moves most is Sn."}, {"member": "Ti on a site of Sn paired with a vacancy of Sn", "note": "The atom that moves most is Sn."}, {"member": "Zr on a site of Sn paired with a vacancy of Sn", "note": "The atom that moves most is Zr."}]}]}